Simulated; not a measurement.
{"what": "the Ga 2p and N 1s XPS lines at a defect", "defect": "a vacancy of N", "place": "5.9 Å into the GaN from interface 2, the N face, (000-1), of GaN under SiO₂", "stack": "SiO₂ on the polar faces of GaN", "series": ["XPS lines: the N vacancy in a stack of SiO₂ on the polar faces of GaN, by its depth at interface 1, the Ga face, (0001), of GaN under SiO₂"], "model": "The clean cell has 266 atoms and is 11.5 × 11.5 Å in the plane. It repeats 12 Å of GaN and 13 Å of amorphous SiO₂, with no vacuum. In the plane the GaN has r²SCAN's lattice constant (a = 3.184 Å). The film is one small, fully bonded network of about 2.3 g/cm³, which stands in for the glass. Interface 1 has 12 Ga–O bonds to the film. Interface 2 has seven N–Si and four N–Ga bonds to the film, with four Ga atoms in the film beside it. Both faces' bonding was chosen by counting electrons, to fill every bond and to offset the crystal's polarisation. The cell has one threefold Ga atom and three threefold O atoms. The cell is one of 48 networks that were annealed by switching bonds under a model of springs, with six H atoms on chosen sorts of site. The learned potential PET-MAD relaxed the lowest, and r²SCAN chose among eight for a low energy, a clean gap, a small field in the channel and a usual density. The cell was aged until 47 anneals and pushes with PET-MAD proposed nothing that r²SCAN put 0.01 eV lower. r²SCAN then relaxed its atoms and its period. A real interface has many local structures, and this is only one.", "method": "XPS binding energies by ΔSCF in VASP 6.6.1, with plane waves to 420 eV and PAW potentials, in the screened hybrid HSE06, the meta-GGA r²SCAN and the GGA PBEsol, each self-consistent. A binding energy is the total energy with one core electron taken from one atom, less the ground state's, with the atoms held. The valence electrons relax about the hole. The hole is spherical and has no spin, and the other core electrons are frozen, so there are no multiplets, spin–orbit splittings, satellites or widths. The structures were relaxed beforehand in our DFT code's HSE06. The runs have the one k-point (¼, ¼, ¼). The electron leaves the cell, and the hole's periodic images are removed by this study's own solution of Komsa and Pasquarello's model, with the layers' calculated optical permittivities. That leaves a lone hole at its nearest interface, with the thick layer on each side going on for ever, and with any layer of under 8.5 Å between them as it is. No layer has free carriers. The defect has the lowest form that a search found near its site, from starts that were built by rule or proposed by learned potentials. It's named as it was built, and its bonds show what it became. Only a few of the added and near atoms have a hole. Most near ones were picked for a bond to an added atom or for the largest change of their potential in our DFT code, so they aren't typical. Each charge has the spin that a search for lower electronic states found in our DFT code, and keeps it with the hole. Of the charges that stayed at the defect, those given are up to three that HSE06 has lowest as the Fermi level crosses the gap of GaN, with the one at its top, and the neutral one of a bare O vacancy. None under −4 was tried, and those over +4 only for some impurities and added protons. The defect's own images are removed by that model too, with static permittivities, and its cell is lined up with the clean stack at the far atoms. The PAW files are Ga_d, H, N, O and Si_GW. VASP's warning from BRMIX comes once, as a charged cell's run starts from neutral atoms' densities, and is harmless there. Where mixing didn't settle, a run went on by direct minimisation, and any error from FEXCP is that first try's.", "known_errors": "Against measurements, this study's HSE06 values (r²SCAN's at metals) were off on average by 0.32 eV (28.4%) in 55 shifts of atoms at interfaces or defects (with the right sign in 50 of the 51 of 0.3 eV or more), 0.33 eV (12.1%) in 16 shifts between layers (with the right sign in 16 of the 16 of 0.3 eV or more) and 0.42 eV (42% of a typical shift of 1 eV) in 38 lines counted from another element's or from a metal's Fermi level. Our marks are 25% with nine right signs in ten for each of the first two groups, and 0.5 eV for the third. By those, the first misses. Without GeO₂'s values, whose miss led us to change Ge's PAW file, the first group was 0.29 eV (26.6%) off, and the first misses. 49 more measured values have no calculated one. A measured peak's assignment to a bonding is itself often inferred, and some were measured on another shell, as Ga's and Ge's 3d. Of the shifts in the first two groups, Ga's 6 were 0.39 eV (55%) off, too small. As a test of the frozen core, HSE06's shifts between gas molecules were set against all-electron ΔSCF in PySCF: Ga 2p was, on average over 2 shifts, 0.08 eV (5%) too large; N 1s was, on average over 5 shifts, 0.07 eV (2%) off. In r²SCAN, a cell of twice the area moved six shifts in three clean stacks by up to 0.04 eV (4% of a shift of 1 eV), and a 4 × 4 mesh of k-points by up to 0.01. A shift between two layers includes this model's interface dipole. Its error can only be judged from the band offsets, which have the functional's own error too. In our DFT code's HSE06 its barrier for holes from GaN into amorphous SiO₂, at its (0001) face, is 1.16 eV (53%) under the median of 4 laboratories' measurements, which span 1.4 eV. In our DFT code's HSE06 its barrier for holes from GaN into amorphous SiO₂, at its (000-1) face, is 1.60 eV (60%) under the median of 2 laboratories' measurements, which span 1.1 eV. Over this study's defects the size checks average 0.02, 0.03 and 0.07 eV at charges 0, ±1 and ±2 (about 9, 3 and 6% of the initial-state changes), though far-reaching forms have none. At ±3 and ±4, where few have one, the correction for the defect's images averages 0.4 eV (25%). No higher charge has one, so those are the least sure. ", "notes": ["No value is given where the far atoms' levels don't move as a lone hole would move them, so that its images can't be removed. That is so in PBEsol for Ga86 in charge +3 and Ga83 in charge +3."], "conventions": "A shift is positive where the binding energy is higher, and counts from a layer's mean line in the clean stack: Ga 2p and N 1s from that of the GaN. A mean line is that of the layer's regular inner atoms, with their mean initial state and the mean screening of up to three of them. A shift's initial-state part is that of the core's Kohn–Sham level in the ground state, and its final-state part is the rest, which comes from how the hole is screened. Each binding energy is calculated as a difference from the same line in a gas, and put on an absolute scale by the measured N 1s at 405.56 eV in NH₃ (as given in Huang, J. Chem. Theory Comput., 20, 7990, 2024). A shift uses no measured value. The valence edge of GaN is its bulk's, at the layer's middle in the clean stack, in each functional's own bands, and a crystal's includes spin–orbit coupling. Its distance from this cell's last filled level is our DFT code's, with r²SCAN's for PBEsol. A measurement from the Fermi level is higher by that level's height over the edge. An IAO charge is an atom's charge in our DFT code's intrinsic atomic orbitals, in HSE06, without the hole. Atoms keep their numbers in the clean stack. A depth counts from the plane that divides two layers, which an interface's own atoms can lie on either side of. Interface 1 is the Ga face, (0001), of GaN under SiO₂. Interface 2 is the N face, (000-1), of GaN under SiO₂. Added atoms follow the last. A change is an atom's binding energy with the defect, less its own in the clean stack. Places in Å count from the defect's centre, with z across the layers. In the model of the images the defect is three Gaussian charges of either sign, at that centre and 4 Å above and below it, which add up to its own and are fitted to the far atoms' levels. A size check is what a cell of twice the area, relaxed again, would add to a line's initial-state part, going by the potential at that atom in our DFT code's HSE06. The values don't include it.", "mean_lines_of_the_clean_stack": [{"line": "Ga 2p", "layer": "GaN", "inner_atoms": 45, "of_which_a_hole_counts_in_the_mean": 1, "shift_eV": "the zero", "Ga 2p binding energy from the valence edge of GaN, less that of gaseous GaCl₃ from the vacuum, eV": {"HSE06": -11.11, "r²SCAN": -10.52, "PBEsol": -10.16}, "standard_deviation_of_their_initial_state_shifts_in_PBEsol_eV": 0.11, "slope_of_the_layer's_initial_state_shifts_along_z_in_PBEsol_eV_per_nm": -0.02, "part of the line that is screening by the other layers, in the continuum model, eV": 0.05}, {"line": "N 1s", "layer": "GaN", "inner_atoms": 45, "of_which_a_hole_counts_in_the_mean": 1, "shift_eV": "the zero", "N 1s binding energy from the valence edge of GaN, eV": {"HSE06": 395.29, "r²SCAN": 395.77, "PBEsol": 396.26}, "standard_deviation_of_their_initial_state_shifts_in_PBEsol_eV": 0.08, "slope_of_the_layer's_initial_state_shifts_along_z_in_PBEsol_eV_per_nm": -0.02, "part of the line that is screening by the other layers, in the continuum model, eV": 0.05}], "the_same_atoms_in_the_clean_stack": [{"atom": "Ga86", "place": "5.9 Å into the GaN from interface 1", "bonds_angstrom": {"N68": 1.937, "N70": 1.946, "N73": 1.95, "N101": 1.963}, "iao_charge": 0.85, "Ga 2p shift, eV": {"HSE06": 0.02, "r²SCAN": 0.02, "PBEsol": 0.02}, "parts_of_PBEsol's_shift_eV": {"initial_state": 0.02, "final_state": 0.0}}, {"atom": "N8", "place": "0.8 Å into the GaN from interface 2", "bonds_angstrom": {"Ga20": 1.901, "Ga26": 1.921, "Ga23": 1.924, "Ga169": 2.027}, "iao_charge": -0.88, "N 1s shift, eV": {"HSE06": -0.13, "r²SCAN": -0.12, "PBEsol": -0.1}, "parts_of_PBEsol's_shift_eV": {"initial_state": -0.27, "final_state": 0.17}}, {"atom": "Ga83", "place": "5.9 Å into the GaN from interface 1", "bonds_angstrom": {"N68": 1.94, "N65": 1.948, "N71": 1.953, "N98": 1.963}, "iao_charge": 0.86, "Ga 2p shift, eV": {"HSE06": 0.03, "r²SCAN": 0.03, "PBEsol": 0.03}, "parts_of_PBEsol's_shift_eV": {"initial_state": 0.04, "final_state": -0.01}}], "with_the_defect": [{"charge": "+3", "net_spin_moment_mu_B": 0, "Fermi levels at which our DFT code's HSE06 has it lowest of the charges that stayed at the defect, in eV over the valence edge of GaN where that layer comes nearest, in a gap of 3.21 eV": [0.0, 0.33], "place": "5.9 Å into the GaN from interface 2", "new_bonds_angstrom": {"N8–Ga53": 2.05}, "broken_bonds_angstrom": {"N8–Ga169": 3.09}, "atoms_with_a_hole": [{"atom": "Ga86", "which": "2.4 Å from the defect's centre", "place": "5.7 Å into the GaN from interface 1", "bonds_angstrom": {"N70": 1.867, "N73": 1.869, "N101": 1.878}, "bond_angles_degrees": [117, 119, 119], "iao_charge": 0.89, "Ga 2p shift, eV": {"HSE06": 2.07, "r²SCAN": 1.89}, "change_eV": {"HSE06": 2.05, "r²SCAN": 1.87}, "size_check_eV": -0.01}, {"atom": "N8", "which": "4.7 Å from the defect's centre", "place": "1.2 Å into the GaN from interface 2", "bonds_angstrom": {"Ga26": 1.885, "Ga20": 1.888, "Ga23": 1.895, "Ga53": 2.051}, "iao_charge": -0.91, "N 1s shift, eV": {"HSE06": 0.55, "r²SCAN": 0.55, "PBEsol": 0.54}, "parts_of_PBEsol's_shift_eV": {"initial_state": 0.39, "final_state": 0.15}, "change_eV": {"HSE06": 0.68, "r²SCAN": 0.66, "PBEsol": 0.64}, "parts_of_PBEsol's_change_eV": {"initial_state": 0.67, "final_state": -0.03}, "size_check_eV": 0.04}, {"atom": "Ga83", "which": "2.4 Å from the defect's centre", "place": "5.7 Å into the GaN from interface 1", "bonds_angstrom": {"N65": 1.869, "N71": 1.873, "N98": 1.876}, "bond_angles_degrees": [118, 119, 119], "iao_charge": 0.9, "Ga 2p shift, eV": {"HSE06": 2.06, "r²SCAN": 1.88}, "change_eV": {"HSE06": 2.03, "r²SCAN": 1.85}, "size_check_eV": -0.03}], "near_atoms_angstrom": {"Ga80": [-0.52, -2.16, 0.75], "Ga86": [2.13, 0.63, 0.8], "Ga83": [-1.59, 1.56, 0.79], "Ga53": [0.05, 0.02, -2.64], "N35": [-0.42, -1.83, -2.5], "N95": [-0.45, -1.77, 2.58], "N65": [-3.08, 0.77, -0.01], "N70": [3.08, -0.76, 0.0], "N38": [-1.35, 1.33, -2.56], "N73": [2.21, 2.3, -0.02], "N71": [-0.86, 3.08, -0.01], "N64": [-2.23, -2.3, 0.02], "N101": [1.74, 0.51, 2.64], "N98": [-1.31, 1.29, 2.63], "N67": [0.9, -3.09, 0.01], "N41": [1.87, 0.55, -2.64], "Ga113": [-0.03, -0.01, 3.34], "N8": [0.0, -0.01, -4.69]}, "PBEsol's initial-state changes of the near atoms' lines, with no hole, eV": {"Ga80 2p": 2.03, "Ga86 2p": 2.05, "Ga83 2p": 2.03, "Ga53 2p": 1.16, "N35 1s": 1.0, "N95 1s": 1.43, "N65 1s": 1.37, "N70 1s": 1.37, "N38 1s": 0.88, "N73 1s": 1.37, "N71 1s": 1.35, "N64 1s": 1.37, "N101 1s": 1.38, "N98 1s": 1.39, "N67 1s": 1.37, "N41 1s": 0.82, "Ga113 2p": 1.21}}, {"charge": "+1", "net_spin_moment_mu_B": 0, "Fermi levels at which our DFT code's HSE06 has it lowest of the charges that stayed at the defect, in eV over the valence edge of GaN where that layer comes nearest, in a gap of 3.21 eV": [0.34, 2.99], "place": "5.9 Å into the GaN from interface 2", "atoms_with_a_hole": [{"atom": "Ga86", "which": "1.9 Å from the defect's centre", "place": "5.9 Å into the GaN from interface 1", "bonds_angstrom": {"N70": 1.933, "N73": 1.937, "N101": 1.945}, "bond_angles_degrees": [108, 111, 111], "iao_charge": 0.68, "Ga 2p shift, eV": {"HSE06": 0.69, "r²SCAN": 0.61, "PBEsol": 0.59}, "parts_of_PBEsol's_shift_eV": {"initial_state": 1.0, "final_state": -0.41}, "change_eV": {"HSE06": 0.67, "r²SCAN": 0.6, "PBEsol": 0.58}, "parts_of_PBEsol's_change_eV": {"initial_state": 0.98, "final_state": -0.4}, "size_check_eV": -0.01}, {"atom": "N8", "which": "5.2 Å from the defect's centre", "place": "0.8 Å into the GaN from interface 2", "bonds_angstrom": {"Ga20": 1.895, "Ga26": 1.914, "Ga23": 1.918, "Ga169": 2.049}, "iao_charge": -0.88, "N 1s shift, eV": {"HSE06": 0.23, "r²SCAN": 0.24, "PBEsol": 0.24}, "parts_of_PBEsol's_shift_eV": {"initial_state": 0.1, "final_state": 0.14}, "change_eV": {"HSE06": 0.36, "r²SCAN": 0.35, "PBEsol": 0.34}, "parts_of_PBEsol's_change_eV": {"initial_state": 0.38, "final_state": -0.04}, "size_check_eV": 0.0}, {"atom": "Ga83", "which": "2.0 Å from the defect's centre", "place": "5.9 Å into the GaN from interface 1", "bonds_angstrom": {"N65": 1.932, "N71": 1.936, "N98": 1.941}, "bond_angles_degrees": [109, 111, 111], "iao_charge": 0.69, "Ga 2p shift, eV": {"HSE06": 0.71, "r²SCAN": 0.63, "PBEsol": 0.61}, "parts_of_PBEsol's_shift_eV": {"initial_state": 1.01, "final_state": -0.4}, "change_eV": {"HSE06": 0.68, "r²SCAN": 0.6, "PBEsol": 0.58}, "parts_of_PBEsol's_change_eV": {"initial_state": 0.98, "final_state": -0.4}, "size_check_eV": 0.0}], "near_atoms_angstrom": {"Ga86": [1.74, 0.51, 0.66], "Ga83": [-1.33, 1.28, 0.65], "Ga80": [-0.46, -1.82, 0.64], "Ga53": [0.02, 0.01, -1.99], "N35": [-0.44, -1.8, -2.45], "N70": [3.04, -0.76, -0.02], "N73": [2.18, 2.26, -0.03], "N65": [-3.05, 0.75, -0.03], "N95": [-0.46, -1.77, 2.56], "N71": [-0.87, 3.03, -0.03], "N101": [1.71, 0.5, 2.6], "N98": [-1.31, 1.25, 2.59], "N38": [-1.31, 1.26, -2.59], "N67": [0.87, -3.07, 0.02], "N64": [-2.22, -2.3, 0.02], "N41": [1.75, 0.5, -2.65], "Ga113": [-0.04, -0.03, 3.33], "N8": [-0.06, -0.11, -5.16]}, "PBEsol's initial-state changes of the near atoms' lines, with no hole, eV": {"Ga86 2p": 0.98, "Ga83 2p": 0.98, "Ga80 2p": 1.01, "Ga53 2p": 1.04, "N35 1s": 0.61, "N70 1s": 0.52, "N73 1s": 0.5, "N65 1s": 0.53, "N95 1s": 0.54, "N71 1s": 0.52, "N101 1s": 0.51, "N98 1s": 0.51, "N38 1s": 0.56, "N67 1s": 0.53, "N64 1s": 0.53, "N41 1s": 0.54, "Ga113 2p": 0.38}}, {"charge": "−1", "net_spin_moment_mu_B": 0, "Fermi levels at which our DFT code's HSE06 has it lowest of the charges that stayed at the defect, in eV over the valence edge of GaN where that layer comes nearest, in a gap of 3.21 eV": [3.15, 3.21], "place": "5.9 Å into the GaN from interface 2", "new_bonds_angstrom": {"Ga53–Ga86": 2.63, "Ga80–Ga83": 2.67}, "atoms_with_a_hole": [{"atom": "Ga86", "which": "1.8 Å from the defect's centre", "place": "6.2 Å into the GaN from interface 1", "bonds_angstrom": {"N70": 1.968, "N73": 1.974, "N101": 2.117, "Ga53": 2.631}, "iao_charge": 0.55, "Ga 2p shift, eV": {"HSE06": -0.79, "r²SCAN": -0.79, "PBEsol": -0.74}, "parts_of_PBEsol's_shift_eV": {"initial_state": -0.26, "final_state": -0.48}, "change_eV": {"HSE06": -0.81, "r²SCAN": -0.8, "PBEsol": -0.76}, "parts_of_PBEsol's_change_eV": {"initial_state": -0.28, "final_state": -0.48}, "size_check_eV": -0.01}, {"atom": "N8", "which": "5.2 Å from the defect's centre", "place": "0.7 Å into the GaN from interface 2", "bonds_angstrom": {"Ga20": 1.901, "Ga23": 1.924, "Ga26": 1.927, "Ga169": 2.009}, "iao_charge": -0.88, "N 1s shift, eV": {"HSE06": -0.51, "r²SCAN": -0.49, "PBEsol": -0.46}, "parts_of_PBEsol's_shift_eV": {"initial_state": -0.62, "final_state": 0.16}, "change_eV": {"HSE06": -0.38, "r²SCAN": -0.37, "PBEsol": -0.36}, "parts_of_PBEsol's_change_eV": {"initial_state": -0.35, "final_state": -0.01}, "size_check_eV": -0.01}, {"atom": "Ga83", "which": "1.8 Å from the defect's centre", "place": "5.8 Å into the GaN from interface 1", "bonds_angstrom": {"N65": 1.97, "N98": 1.99, "N71": 2.099, "Ga80": 2.669}, "iao_charge": 0.55, "Ga 2p shift, eV": {"HSE06": -0.83, "r²SCAN": -0.82, "PBEsol": -0.77}, "parts_of_PBEsol's_shift_eV": {"initial_state": -0.29, "final_state": -0.48}, "change_eV": {"HSE06": -0.87, "r²SCAN": -0.86, "PBEsol": -0.8}, "parts_of_PBEsol's_change_eV": {"initial_state": -0.32, "final_state": -0.48}, "size_check_eV": -0.04}], "near_atoms_angstrom": {"Ga86": [1.64, 0.5, 0.37], "Ga83": [-1.35, 0.98, 0.72], "Ga53": [0.23, 0.09, -1.81], "Ga80": [-0.62, -1.59, 0.72], "N35": [-0.4, -1.72, -2.41], "N101": [1.64, 0.48, 2.48], "N71": [-0.89, 2.9, 0.01], "N67": [0.78, -2.98, 0.07], "N38": [-1.25, 1.22, -2.57], "N70": [3.09, -0.77, -0.05], "N73": [2.23, 2.33, -0.07], "N65": [-3.15, 0.73, -0.03], "N98": [-1.37, 1.25, 2.69], "N95": [-0.51, -1.82, 2.67], "N64": [-2.31, -2.37, 0.04], "Ga113": [-0.08, -0.04, 3.31], "N41": [1.89, 0.55, -2.8], "N8": [-0.01, -0.1, -5.19]}, "PBEsol's initial-state changes of the near atoms' lines, with no hole, eV": {"Ga86 2p": -0.28, "Ga83 2p": -0.32, "Ga53 2p": -0.37, "Ga80 2p": -0.38, "N35 1s": -0.29, "N101 1s": -0.24, "N71 1s": -0.28, "N67 1s": -0.28, "N38 1s": -0.34, "N70 1s": -0.47, "N73 1s": -0.52, "N65 1s": -0.52, "N98 1s": -0.5, "N95 1s": -0.52, "N64 1s": -0.55, "Ga113 2p": -0.41, "N41 1s": -0.68}}], "agreement_of_the_functionals_on_the_changes": {"margin": 0.1, "all methods": {"on_each_atom's_sign": {"agree": 9, "disagree": 0}, "on_each_pair's_order": {"agree": 31, "disagree": 0, "too_close_to_tell": 5}}, "r²SCAN against HSE06": {"on_each_atom's_sign": {"agree": 9, "disagree": 0}, "on_each_pair's_order": {"agree": 31, "disagree": 0, "too_close_to_tell": 5}, "mean_difference": -0.0567, "mean_absolute_difference_as_percent_of_the_mean_size": 6.7, "mean_absolute_difference_in_changes_between_atoms_as_percent_of_their_mean_size": 6.9}, "PBEsol against HSE06": {"on_each_atom's_sign": {"agree": 7, "disagree": 0}, "on_each_pair's_order": {"agree": 17, "disagree": 0, "too_close_to_tell": 4}, "mean_difference": -0.0157, "mean_absolute_difference_as_percent_of_the_mean_size": 8.8, "mean_absolute_difference_in_changes_between_atoms_as_percent_of_their_mean_size": 9.8}}, "median minutes for one hole on 32 CPUs, with each functional starting from the last one's orbitals": {"PBEsol": 6.1, "r²SCAN": 6.4, "HSE06": 50.8}, "run_times": ["single points of the ground state in VASP, in PBEsol, then r²SCAN, then HSE06, 4 runs (265 to 266 atoms): 3,572 to 5,728 s each on 32 vCPUs (AMD EPYC, Intel Xeon).", "single points with a core hole in VASP, in PBEsol, then r²SCAN, then HSE06, 14 runs (265 to 266 atoms): 2,837 to 5,306 s each on 32 vCPUs (AMD EPYC, Intel Xeon).", "single points with a core hole in VASP, in PBEsol, then r²SCAN, 3 runs (265 atoms): 503 to 718 s each on 32 vCPUs (AMD EPYC, Intel Xeon)."]}